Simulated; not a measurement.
{"formula": "Hg2GeSiAs4", "space_group": "I-4", "property": "point defect", "of": {"defect": "Hg vacancy", "site": ["Hg", "2c", 0, 0.5, 0.25]}, "method": {"name": "r²SCAN+rVV10 supercell at one k-point, searched from several starting structures in PBEsol, corrected for its size, and set against HSE06's band edges", "program": "VASP 6.6.1, with our DFT code for the band edges and the permittivity, and pydefect 0.10.1 for the correction", "known_error": "This sort of defect wasn't checked systematically, but donors' levels deeper than 0.1 eV were 0.4 eV from measured ones on average, and anion vacancies' 0.6 eV; formation energies were 0.5 eV off for Schottky and Frenkel pairs, nearly all in halides, and a like calculation of neutral oxygen vacancies was 0.8 eV off; those tests had no host whose gap r²SCAN closes."}, "notes": ["At a charge of 0 or above, the vacancy's holes can bond the anions around it in many ways. So further starting structures brought those anions together, or moved one towards the empty site. The most promising new structures, if any, were also relaxed in r²SCAN+rVV10, and count where it finds them clearly lower. A still lower one isn't ruled out."], "caution": "Some of these results are doubtful; see the notes after them.", "structure": {"cell": {"a": 5.916, "c": 11.156}, "sites": [["Hg", "2a", 0, 0, 0], ["Hg", "2c", 0, 0.5, 0.25], ["Ge", "2b", 0, 0, 0.5], ["Si", "2d", 0, 0.5, 0.75], ["As", "8g", 0.2171, 0.2558, 0.6277]], "relaxed_in": "r²SCAN+rVV10", "starting_structure": "a calculated one from the Open Quantum Materials Database"}, "values": {"host_band_gap_eV": 0.09, "stable_charges": [0, -1], "transition_levels": [{"charges": "0/-1", "above_valence_band_eV": 0.04, "below_conduction_band_eV": 0.05, "kind": "shallow acceptor"}], "formation_energy_with_fermi_level_at_valence_band_top_eV": {"0": 0.95, "-1": 0.99}, "formation_energy_with_fermi_level_in_mid_gap_eV": 0.95, "growth_for_these_energies": {"favours_the_defect": "most", "chemical_potentials_from_elements_at_0_K_eV": {"Hg": 0.0}, "in_equilibrium_with": ["the phases into which the crystal would decompose, in its place", "elemental Hg"]}}, "ground_state": {"method": "r²SCAN+rVV10", "program": "our DFT code", "energy_above_hull_meV_per_atom": 47, "magnetic_order": "none"}, "notes_on_the_results": {"notes": ["Charges from +2 to −2 were calculated, in a supercell of 48 atoms whose images lie 10.9 Å apart. There, at one mean-value k-point, away from Γ, VASP relaxed 18 defect structures with PBEsol, and then, with r²SCAN+rVV10, the best at each charge that the defect held. A relaxation stops, often at its first step in the second functional, once it is predicted to gain under 4 meV more in the first or 8 meV in the second, and that gain is counted. One that runs out of steps may have up to 50 meV left. The size correction (after Kumagai and Oba) uses a static permittivity of 24, from our DFT code's perturbation theory with r²SCAN. That functional gives this crystal next to no gap, so the permittivity is a rough one, from a coarse k-mesh that avoids the points of high symmetry. Of two sites it is on the one that is lowest at a charge of −2, by 0.07 eV in PBEsol. Its other charges were started only there, and on another site its levels may differ.", "Aligned by the mean electrostatic potential, HSE06's valence-band top lies 0.12 eV below r²SCAN+rVV10's, and its conduction-band bottom 0.05 eV below r²SCAN+rVV10's, whose gap is 0.02 eV with the supercell's settings. Since its bands meet or nearly do, r²SCAN+rVV10's edges needn't be the same states as HSE06's, so whatever rests on them is rough. Spin–orbit coupling is left out, and may narrow that gap by up to a few tenths of an eV. Unless it is said below, a deep level stays put while those edges move, so its depth changes by that edge's shift.", "The level (0/−1) is shallow: no deeper state of its hole was found by a search that began in PBEsol, and a hydrogen-like model with a calculated band mass of 1.7 free-electron masses binds it by roughly 0.04 eV.", "At a charge of −2, its 4 nearest As (at first 2.64 Å away) move about 0.35 Å inwards.", "These energies put the crystal 47 meV per atom above its competing phases of other formulas, so it is taken as level with them, which narrows the chemical potentials' range or fixes them.", "With the Fermi level at the valence-band top, the formation energy is 2.22 eV at a charge of +2 and 1.15 eV at −2. By these runs those charges are never stable, and in a larger cell the defect may not keep them.", "The level (0/−1) lies so near the conduction-band bottom that the charge −1 may not be stable. With so narrow a gap in r²SCAN the bands are far from parabolic, so the band mass is rough, and so is a shallow level's depth.", "The remaining notes are on the crystal's structure and ground state.", "The ground state's bands, in r²SCAN+rVV10, touch or overlap only slightly, and that functional can close a real gap."]}, "run_times": {"this_property": ["Our DFT code, r²SCAN single point, 2 runs (8 atoms): 8 s (4×4×4 k-mesh) and 14 s (200 k-points) on 4 vCPUs (AMD EPYC).", "Our DFT code, r²SCAN single point with band energies, 5 runs (8 atoms): from 7 s (5×5×5 k-mesh, bands at 4 k-points) to 30 s (128 k-points, bands at 98 k-points) on 4 vCPUs (AMD EPYC), summing to 80 s.", "Our DFT code, r²SCAN single point with band energies (8 atoms, 128 k-points, bands at 545 k-points): 30 s on 16 vCPUs (AMD EPYC).", "Our DFT code, HSE06 single point with band energies, 4 runs (8 atoms, 75 k-points, bands at 3 k-points): 66 s to 1.8 min each on 16 vCPUs (AMD EPYC), summing to 5.3 min.", "Our DFT code, r²SCAN DFPT permittivity and Born charges with their ground state (8 atoms, 4×4×4 k-mesh): 3.0 min on 16 vCPUs (AMD EPYC).", "Our DFT code, r²SCAN DFPT Γ-point phonons with their ground state (8 atoms, 4×4×4 k-mesh): 11 min on 16 vCPUs (AMD EPYC).", "pydefect, finite-size charge corrections, 14 runs: 2 to 4 s each on 4 vCPUs (AMD EPYC), summing to 33 s.", "Its runs, timed or not, include those on the perfect crystal, and any on an element, but not those behind its hull of competing phases."]}}